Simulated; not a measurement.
{"formula": "Pu2Br2F3", "space_group": "C2/m", "property": "altermagnetism and spin splitting", "method": {"name": "r²SCAN+U (U = 1 eV on Pu)", "program": "dft", "known_error": "Its classing of a given order agreed with a second analysis for all 137 antiferromagnets in our tests, so it is as sure as the calculated order and structure."}, "notes": ["In the calculated order, spins are parallel out to 3.43 Å, and opposed in all of the Pu–Pu pairs at 3.97 Å and in half at 4.09 Å. The real crystal's pattern can be another.", "The values leave out spin–orbit coupling.", "The remaining notes are on the crystal's structure and ground state.", "The moments on plutonium are the spins alone, without the orbital moment, which opposes the spin and is usually as large or larger. The real moments on plutonium, and their order, may be quite different, or they may vanish. With five 5f electrons plutonium's real moment is about 1 μB at most, and with six it is zero, so a larger spin here doesn't mean a larger real moment.", "r²SCAN+U can choose the wrong magnetic order, or give one to a crystal that really has none."], "values": {"is_altermagnet": false, "largest_spin_moment_within_a_sphere_μB": 4.8}, "structure": {"cell": {"a": 10.988, "b": 3.97, "c": 7.229, "beta": 116.68}, "sites": [["Pu", "4i", 0.351, 0, 0.7746], ["Br", "4i", 0.368, 0, 0.2189], ["F", "2a", 0, 0, 0], ["F", "4i", 0.1648, 0, 0.4261]], "relaxed_in": "r²SCAN+U (U = 1 eV on Pu)", "starting_structure": "a calculated one from the Alexandria database"}, "ground_state": {"method": "r²SCAN+U", "program": "dft", "energy_above_hull_meV_per_atom": 37, "magnetic_order": "antiferromagnetic"}, "notes_on_the_results": {"notes": ["It isn't an altermagnet, since a translation takes one spin's atoms to the other's, which makes the two spins' bands the same at every k-point. None of the orders that were searched is one."]}}